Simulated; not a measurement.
{"formula": "Ce2Co15Al2", "space_group": "R-3m", "property": "electric field gradients and quadrupole couplings", "method": {"name": "r²SCAN", "program": "dft", "known_error": "In our tests on 74 crystals, none a known magnet or with a U, 83 quadrupole couplings lay typically 10% from the measured ones, but small ones can be far off, and in four salts with nearly degenerate d orbitals Fe's Mössbauer splittings were mostly 1.6 to 3 times too large."}, "notes": ["The gradients are for atoms at rest. Vzz is the tensor's principal value of largest size. A coupling is the size of eQVzz/h, for the isotope's tabulated quadrupole moment Q (Stone, IAEA, INDC(NDS)-0833, 2021). A site's number counts its element's sites in the structure's order.", "Spin–orbit coupling is left out, which can move the gradients at and beside Ce. In our tests it moved some heavy elements' by next to nothing, and Bi's in Bi₂Se₃ by over half.", "The gradients are those of the magnetic state, whose order, uneven filling of the orbitals or slight distortion can give a site a gradient or an asymmetry that the structure's symmetry forbids. Where it makes a site's atoms differ, the largest is given. An NQR line leaves out the hyperfine field of that order, which would split it.", "The remaining notes are on the crystal's structure and ground state.", "r²SCAN leaves the 4f electron of trivalent Ce at the Fermi level, which can make an insulator a metal. A partly filled 4f shell has several states in r²SCAN, and a calculation can end in one that is up to 0.1 eV per atom above the lowest. r²SCAN puts the magnetic metals Cr, Fe and Co too low in energy beside many of their compounds, so one that has been made can seem unstable, most of all where that element is among its competing phases.", "r²SCAN can give a metal moments that are too large, or that the real one lacks, and can choose the wrong order."], "caution": "Some of these results are doubtful; see the notes after them.", "values": {"sites": {"Ce": {"Vzz_1e21_V_per_m2": null}, "Co1": {"Vzz_1e21_V_per_m2": 4.06, "asymmetry": 0.71, "isotope": "59Co", "quadrupole_coupling_size_MHz": 41.3, "highest_NQR_line_MHz": 8.37}, "Co2": {"Vzz_1e21_V_per_m2": -3.86, "asymmetry": 0.24, "isotope": "59Co", "quadrupole_coupling_size_MHz": 39.2, "highest_NQR_line_MHz": 8.35}, "Co3": {"Vzz_1e21_V_per_m2": 3.41, "asymmetry": 0.07, "isotope": "59Co", "quadrupole_coupling_size_MHz": 34.7, "highest_NQR_line_MHz": 7.43}, "Al": {"Vzz_1e21_V_per_m2": 0.6, "asymmetry": 0.0, "Vzz_axis": "along c (towards a neighbouring Al)", "isotope": "27Al", "quadrupole_coupling_size_MHz": 2.11, "highest_NQR_line_MHz": 0.634}}}, "structure": {"cell": {"a": 8.33, "c": 12.33}, "sites": [["Ce", "6c", 0, 0, 0.3561], ["Co", "9d", 0.5, 0, 0.5], ["Co", "18f", 0.2829, 0, 0], ["Co", "18h", 0.1674, 0.8326, 0.1848], ["Al", "6c", 0, 0, 0.1052]], "relaxed_in": "r²SCAN", "starting_structure": "a calculated one from the Materials Project"}, "ground_state": {"method": "r²SCAN", "program": "dft", "energy_above_hull_meV_per_atom": 44, "magnetic_order": "ferrimagnetic"}, "notes_on_the_results": {"notes": ["In 10²¹ V/m², Vzz comes out as +6.32 (asymmetry 0.00) at Ce. That isn't given as a value, since the f shell may be partly filled, and this calculation can't be relied on for which of its orbitals are filled.", "By Löwdin's projections, Al's p orbital along the axis of Vzz holds 0.84 electrons, and the two across it 0.91 each on average. These counts move charge from anions to cations, so they compare only between sites with like neighbours, and to about 0.03 electron. In our tests an imbalance of under 0.2 electron followed the gradient poorly.", "At Co1, Co2 and Co3, a coarser mesh of k-points may change the gradient by up to a quarter, or by 0.04 × 10²¹ V/m² where it is small."]}, "run_times": {"this_property": ["r²SCAN single point with electric field gradients, 2 runs (19 atoms, spin-polarised): 88 s (400 k-points) and 2.5 min (864 k-points) on 16 vCPUs (AMD EPYC).", "r²SCAN single point (19 atoms, 400 k-points, spin-polarised): 2.0 min on 16 vCPUs (AMD EPYC).", "Together these used 96 vCPU-minutes."]}}